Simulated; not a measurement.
{"formula": "Tl4Ce3NpS8", "space_group": "R-3m", "property": "refractive index and optical absorption", "method": {"name": "r²SCAN+rVV10 by independent particles, moved to HSE06's gap, without excitons, local fields, phonons or spin–orbit coupling", "program": "dft", "known_error": "We have no test on magnets, and in our tests on 54 other crystals with direct gaps over 1.2 eV, it missed the refractive index measured below the gap by 3% on average."}, "notes": ["Spin–orbit coupling, which is left out, splits a partly filled f shell, and may change the gap and this spectrum markedly.", "The onsets share the error of HSE06's gap. We have no test on such magnets, and in our tests on four magnetic dioxides of actinides HSE06 missed the measured gap by 0.3 eV on average.", "Coordinates of k are in the reciprocal axes of the conventional cell.", "The remaining notes are on the crystal's structure and ground state.", "r²SCAN leaves the 4f electron of trivalent Ce at the Fermi level, which can make an insulator a metal. A partly filled 4f shell has several states in r²SCAN, and a calculation can end in one that is up to 0.1 eV per atom above the lowest.", "A partly filled 5f shell has several states in r²SCAN, and a calculation can end in one that is up to 0.1 eV per atom above the lowest, with another gap and another ranking of the magnetic orders.", "The ground state's moments on neptunium are the spins alone, without the orbital moments that spin–orbit coupling brings. The real moments on neptunium, and their order, may be quite different, or they may vanish.", "r²SCAN puts the filled 5f levels of neptunium too high and the empty ones too low, so the real gap may be much wider than r²SCAN's.", "With spin–orbit coupling a gap in r²SCAN+rVV10 is usually too narrow, so it needn't be nearer the real one than the gap without.", "r²SCAN+rVV10 can choose the wrong magnetic order, or give one to a crystal that really has none."], "caution": "The crystal's structure or ground state is in some doubt; see the notes after the results.", "values": {"refractive_index_at_long_wavelengths": 2.44, "electronic_permittivity": 5.97, "refractive_index_at_589_nm": 2.59, "refractive_index_at_589_nm_by_polarisation": {"across c": 2.62, "along c": 2.54}, "birefringence_at_long_wavelengths": 0.043, "birefringence_at_589_nm": 0.08, "abbe_number": null, "onset_of_direct_absorption_at_1_per_μm_eV": 2.44, "onset_above_band_gap_eV": 0.08, "onset_of_direct_absorption_at_10_per_μm_eV": 3.28, "direct_absorption_at_589_nm_per_μm": 0, "efficiency_of_an_ideal_solar_cell_0.5_μm_thick_by_direct_absorption_percent": 11.6}, "structure": {"cell": {"a": 8.356, "c": 22.13}, "sites": [["Tl", "3a", 0, 0, 0], ["Tl", "9e", 0.5, 0, 0], ["Ce", "9d", 0.5, 0, 0.5], ["Np", "3b", 0, 0, 0.5], ["S", "6c", 0, 0, 0.2357], ["S", "18h", 0.1648, 0.8352, 0.5683]], "relaxed_in": "r²SCAN+rVV10", "starting_structure": "a calculated one from the Alexandria database"}, "ground_state": {"method": "r²SCAN+rVV10", "program": "dft", "energy_above_hull_meV_per_atom": 1, "magnetic_order": "ferrimagnetic", "kind_of_order_is_decided_in_this_method": false}, "notes_on_the_results": {"notes": ["Every transition is moved up by 1.58 eV, which makes the least direct gap 2.43 eV, as in HSE06. The band gap in HSE06 is 2.35 eV, and without phonons nothing is absorbed between the two. The calculated cell is nearly 4 copies of a smaller one, whose bands it folds together, so the least direct gap here may be an indirect gap of that smaller cell.", "The transition across r²SCAN+rVV10's least direct gap, at the zone-boundary point k = (0.5, 0, 0.5) in this cell's folded zone, is forbidden or nearly so: its Kane energy 2|p|²/m is under 0.01 eV. The first transition at that point whose mean Kane energy is 1 eV or more lies 2.50 eV higher.", "The polarisations' onsets lie close together: their spread, from where one reaches 1 per μm to where all do, is 0.05 eV.", "Up to 9 eV, the mean ε₂, smoothed by 0.1 eV, has peaks of 0.44 at 2.6 eV, 2.3 at 3.5 eV and 12 at 6.3 eV.", "The mean index rises by 0.1054 from 656 to 486 nm, for an Abbe number of 15.1, which doesn't count, since the crystal absorbs at or near those wavelengths.", "Sunlight (AM1.5G) offers 8.1 mA/cm² above the band gap of 2.35 eV, of which a film 500 nm thick on a mirror, with no reflection at its front, absorbs 6.2 by direct transitions. With only the radiative loss of a perfect absorber with that gap, a film's efficiency would be 11.6%. That is as uncertain as the absorption near the edge.", "The shift exceeds the gap that it corrects, so the strength of the absorption near the edge is uncertain. Where that absorption is strong, the index is uncertain too, even at long wavelengths. In a magnet one shift for all transitions is crude, and those within an ion's own shell, which colour many such crystals, are missing. With Tl and Np, spin–orbit coupling could lower the edge by anything from almost nothing to about 1.2 eV, and no value from this spectrum is corrected for that. If p, d or f levels of Tl and Np form a band edge, spin–orbit coupling mixes them, which can brighten a weak or forbidden transition, though not one that parity forbids. r²SCAN+rVV10 misplaces the f levels of Ce and Np, so the transitions from or to them are unreliable.", "The remaining notes are on the crystal's structure and ground state.", "The magnetic order is undecided, since the states that were compared may fill their orbitals differently."]}, "run_times": {"this_property": ["HSE06 single point with band energies, 2 runs (16 atoms, 16 k-points, bands at 5 k-points, spin-polarised): 9.2 to 11 min each on 16 vCPUs (Intel Xeon).", "PBEsol+U single point, with its SCF unconverged (16 atoms, 9 k-points, spin-polarised): 7.1 min on 4 vCPUs (Intel Xeon).", "PBEsol+U single point, 2 runs (16 atoms, 9 k-points, spin-polarised): 23 s to 3.9 min each on 4 vCPUs (Intel Xeon).", "PBEsol+U search for the lowest filling of the orbitals (16 atoms, 9 k-points, spin-polarised, light settings): 1.9 min on 4 vCPUs (Intel Xeon).", "r²SCAN+rVV10 single point with independent-particle optics, 2 runs (16 atoms, 96 k-points, spin-polarised): 2.9 min (1 k-point for the optics, 73 empty bands) and 21 min (128 empty bands, k·p interpolation between the k-points) on 16 vCPUs (Intel Xeon).", "Together these used 13 vCPU-hours."]}}